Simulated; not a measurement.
{"formula": "Ta4NiGa", "space_group": "I422", "property": "relaxed structure and formation energy", "method": {"name": "r²SCAN", "program": "dft", "known_error": "On alloys and other crystals with few anions or none in our tests, it missed measured formation enthalpies by 0.05 eV per atom and volumes by 1.5% on average. Its competing phases and elements may have used any of our builds. Put on one zero, their energies agreed within 0.13 meV per atom in nine of ten, but about one magnetic run in fifty ended in another state."}, "notes": ["A learned potential took the relaxation's first steps, and DFT finished it. No distortion of lower symmetry was looked for, except any that an order of spins or orbitals brings, so the crystal may be unstable against one.", "The values with spin–orbit coupling rest on a further run, with no atom moved. All the others leave it out.", "The hull is built from a list of measured and predicted phases of these elements, in the same method. Most of those were relaxed by a learned potential and then loosely by DFT, which in a few left the potential's cell as it was.", "In our tests the cohesive energies of 22 transition metals missed by 0.4 eV per atom on average, and a compound carries its elements' errors in proportion.", "The states at the Fermi level are averaged over about 0.1 eV.", "The formation energy is relative to bcc Ta, ferromagnetic fcc Ni and α-Ga."], "structure": {"cell": {"a": 6.235, "c": 4.98}, "sites": [["Ta", "8j", 0.1568, 0.6568, 0.25], ["Ni", "2a", 0, 0, 0], ["Ga", "2b", 0, 0, 0.5]], "relaxed_in": "r²SCAN", "before_relaxation": {"source": "a calculated one from the Open Quantum Materials Database", "space_group": "I422", "cell": {"a": 6.269, "c": 5.004}, "sites": [["Ta", "8j", 0.1562, 0.6562, 0.25], ["Ni", "2a", 0, 0, 0], ["Ga", "2b", 0, 0, 0.5]]}}, "values": {"formation_energy_eV_per_atom": -0.252, "energy_above_hull_meV_per_atom": 35, "cohesive_energy_eV_per_atom": 6.8, "band_gap_eV": 0.0, "states_at_fermi_level_per_eV_per_atom": 0.91, "unenhanced_sommerfeld_coefficient_mJ_per_K2_per_mol_of_atoms": 2.14, "density_g_per_cm3": 14.62, "volume_Å3_per_atom": 16.13, "magnetic_order": "none", "formation_energy_with_spin_orbit_eV_per_atom": -0.26, "band_gap_with_spin_orbit_eV": 0.0, "states_at_fermi_level_with_spin_orbit_per_eV_per_atom": 0.87, "dimensions_of_bonding": 3, "is_polar": false, "nearest_neighbours_Å": {"Ni–Ga": 2.49, "Ta–Ni": 2.66}, "neighbours": {"Ta": "2 Ni at 2.66 Å, 2 Ga at 2.66 Å and 11 Ta at 2.77 to 3.33 Å", "Ni": "2 Ga at 2.49 Å and 8 Ta at 2.66 Å", "Ga": "2 Ni at 2.49 Å and 8 Ta at 2.66 Å"}, "lowest_mixture_of_other_formulas": [{"formula": "Ta2Ga", "space_group": "I4/mcm", "share_of_atoms": 0.5, "formation_energy_eV_per_atom": -0.308, "structure_is_from": "OQMD"}, {"formula": "Ta2Ni", "space_group": "I4/mcm", "share_of_atoms": 0.5, "formation_energy_eV_per_atom": -0.253, "structure_is_from": "the Materials Project"}], "energy_above_that_mixture_meV_per_atom": 29}, "notes_on_the_results": {"notes": ["The crystal lies 35 meV per atom above another structure of this formula, one from Alexandria in space group P4/mcc. That structure has a formation energy of −0.286 eV per atom and 16.2 Å³ per atom, and is listed with 12 atoms in its primitive cell. On its own mesh of k-points, that structure's gap is zero in r²SCAN.", "No lower state came from starting with parallel or opposed spins."]}, "run_times": {"relaxation_and_ground_state": ["The learned potential PET-OMat, first guess at the structure, which DFT may not use (6 atoms): 7 s on 4 vCPUs (Intel Xeon).", "r²SCAN single point, 15 runs: from 10 s (6 atoms, 360 k-points, light settings) to 59 s (12 atoms, 160 k-points, spin-polarised, light settings) on 4 vCPUs (Intel Xeon), summing to 7.0 min.", "r²SCAN single point (12 atoms, 180 k-points, spin-polarised, light settings): 19 s on 16 vCPUs (Intel Xeon).", "r²SCAN relaxation (6 atoms, 360 k-points, 4 steps): 21 s on 4 vCPUs (Intel Xeon).", "r²SCAN single point with band energies (6 atoms, 8×8×8 k-mesh, bands at 216 k-points): 40 s on 4 vCPUs (Intel Xeon).", "r²SCAN single point with density of states (6 atoms, 6×6×6 k-mesh, 12×12×12 k-mesh for the density of states): 26 s on 4 vCPUs (Intel Xeon).", "r²SCAN+SOC single point with density of states (6 atoms, 6×6×6 k-mesh, 12×12×12 k-mesh for the density of states): 10 s on 16 vCPUs (AMD EPYC).", "Together these used 42 vCPU-minutes."]}}